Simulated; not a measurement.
{"formula": "C10H6Cl4CuI2N2", "space_group": "C2/m", "property": "relaxed structure and formation energy", "method": {"name": "r²SCAN+rVV10", "program": "dft", "known_error": "On molecular and organic crystals with hydrogen in our tests, none with a Hubbard U, it put 14 formation energies 0.1 eV per atom below their measured enthalpies, and made volumes 5% too small, on average. Its competing phases and elements may have used any of our builds. Put on one zero, their energies agreed within 0.13 meV per atom in nine of ten, but about one magnetic run in fifty ended in another state."}, "notes": ["The values with spin–orbit coupling rest on a further run, with no atom moved and the spins started along c. All the others leave it out.", "The hull is built from a list of measured and predicted phases of these elements, in the same method. Most of those were relaxed by a learned potential and then loosely by DFT, which in a few left the potential's cell as it was.", "In our tests the cohesive energies of 22 transition metals missed by 0.4 eV per atom on average, and a compound carries its elements' errors in proportion.", "The formation energy leaves out zero-point energy, which matters with so much hydrogen.", "The cohesive energy is relative to free atoms, and not to free molecules.", "An organic compound can lie far above the hull and still keep, since its bonds change only over high barriers.", "The groups are judged by their atoms' distances, and leave out bonds to metals.", "A label such as C1 counts that element's sites, in the structure's order.", "Our list of phases has no other structure of this formula, so none was compared.", "r²SCAN binds monovalent Cu in halides too weakly against divalent Cu and the metal, by 0.3 to 0.5 eV for each Cu atom in our tests against measurement. So it makes the real CuCl, CuBr and CuI unstable, and halides with less Cu too stable.", "Without a U, the gap in r²SCAN+rVV10 of a compound with moments on an open d shell can be several times too narrow.", "r²SCAN+rVV10 can choose the wrong magnetic order, or give one to a crystal that really has none."], "caution": "Some of these results are doubtful; see the notes after them.", "structure": {"cell": {"a": 15.373, "b": 14.561, "c": 8.019, "beta": 119.75}, "sites": [["Cu", "4i", 0.1165, 0, 0.2235], ["C", "8j", 0.1227, 0.182, 0.3916], ["C", "8j", 0.1254, 0.19, 0.1074], ["C", "8j", 0.126, 0.2769, 0.41], ["C", "8j", 0.1314, 0.2849, 0.1182], ["C", "8j", 0.1305, 0.3294, 0.2709], ["N", "8j", 0.1204, 0.139, 0.2423], ["H", "8j", 0.1237, 0.1521, -0.0102], ["H", "8j", 0.127, 0.3084, 0.533], ["H", "8j", 0.1353, 0.4034, 0.2853], ["I", "8j", 0.1486, 0.3611, 0.9155], ["Cl", "4i", 0.0502, 0, 0.8501], ["Cl", "4i", 0.2875, 0, 0.3508], ["Cl", "8j", 0.1249, 0.1158, 0.5701]], "relaxed_in": "r²SCAN+rVV10", "before_relaxation": {"source": "a measured one from the Crystallography Open Database", "space_group": "C2/m", "cell": {"a": 15.645, "b": 14.605, "c": 8.083, "beta": 119.2}, "sites": [["Cu", "4i", 0.1145, 0, 0.2233], ["C", "8j", 0.1222, 0.1833, 0.3923], ["C", "8j", 0.1244, 0.1909, 0.1098], ["C", "8j", 0.1266, 0.2772, 0.4114], ["C", "8j", 0.1315, 0.2855, 0.1225], ["C", "8j", 0.1319, 0.3294, 0.2742], ["N", "8j", 0.1191, 0.1398, 0.2435], ["H", "8j", 0.1232, 0.1612, 0.0041], ["H", "8j", 0.126, 0.3055, 0.5167], ["H", "8j", 0.1357, 0.3943, 0.284], ["I", "8j", 0.1487, 0.3611, 0.9206], ["Cl", "4i", 0.0485, 0, 0.8508], ["Cl", "4i", 0.2804, 0, 0.3438], ["Cl", "8j", 0.1231, 0.1166, 0.5676]]}}, "values": {"formation_energy_eV_per_atom": -0.071, "energy_above_hull_meV_per_atom": 292, "cohesive_energy_eV_per_atom": 4.59, "band_gap_eV": 1.51, "gap_is_direct": false, "least_direct_gap_eV": 1.52, "density_g_per_cm3": 2.61, "volume_Å3_per_atom": 15.58, "magnetic_order": "antiferromagnetic", "kind_of_order_is_decided_in_this_method": true, "net_moment_μB_per_formula_unit": 0.0, "formation_energy_with_spin_orbit_eV_per_atom": -0.069, "band_gap_with_spin_orbit_eV": 1.48, "covalent_groups_of_non_metals_per_formula_unit": {"C5H3ClIN": 2}, "dimensions_of_bonding": 0, "is_polar": false, "nearest_neighbours_Å": {"C–H": 1.08, "C–N": 1.34, "C–C": 1.38, "C–Cl": 1.71, "Cu–N": 2.03, "C–I": 2.09, "Cu–Cl": 2.3}, "neighbours": {"Cu": "2 N at 2.03 Å (173° apart) and 3 Cl (1 at 2.30, 1 at 2.33 and 1 at 2.64 Å) [CuN₂Cl₃ square pyramid; 2 more Cl at 3.20 Å]", "C1": "1 N at 1.34 Å, 1 C at 1.39 Å (N–C–C 123°) and 1 Cl at 1.71 Å", "C2": "1 H at 1.08 Å, 1 N at 1.34 Å and 1 C at 1.39 Å (N–C–C 122°)", "C3 and C5": "1 H at 1.08 Å and 2 C at 1.38 to 1.39 Å (C–C–C 119°)", "C4": "2 C at 1.39 Å (119° apart) and 1 I at 2.09 Å", "N": "2 C at 1.34 Å (118° apart) and 1 Cu at 2.03 Å", "H1, H2 and H3": "1 C at 1.08 Å", "I": "1 C at 2.09 Å", "Cl1": "2 Cu at 2.33 and 2.64 Å (93° apart)", "Cl2": "1 Cu at 2.30 Å", "Cl3": "1 C at 1.71 Å"}, "shortest_distances_of_other_pairs_Å": {"Cu–C": 2.94, "Cu–Cu": 3.6}, "lowest_mixture_of_other_formulas": [{"formula": "C", "share_of_atoms": 0.4}, {"formula": "NH4Cl", "space_group": "P-43m", "share_of_atoms": 0.36, "formation_energy_eV_per_atom": -0.706, "structure_is_from": "the Materials Project"}, {"formula": "CuCl2", "space_group": "C2/m", "share_of_atoms": 0.12, "formation_energy_eV_per_atom": -0.804, "structure_is_from": "the Materials Project"}, {"formula": "I3Cl", "space_group": "Pmmn", "share_of_atoms": 0.08, "formation_energy_eV_per_atom": -0.137, "structure_is_by_analogy": true}, {"formula": "N2", "space_group": "P4_2/mnm", "share_of_atoms": 0.02, "formation_energy_eV_per_atom": -0.047, "structure_is_from": "the Materials Project"}, {"formula": "I2", "share_of_atoms": 0.02}], "energy_above_that_mixture_meV_per_atom": 292}, "measured": ["Measured at 170 K: a = 15.645 Å, b = 14.605 Å, c = 8.083 Å and β = 119.20° (Puttreddy et al., CrystEngComm, 2018; COD 7230222). The relaxed volume is 3.3% smaller. In the measured cell, the relaxed fractional coordinates put every atom but H within 0.10 Å of its measured place, and every H within 0.18 Å. A measured place of H is often rough, above all where it was found with X-rays, which hardly see H and put it too near the atom that it is bonded to."], "notes_on_the_results": {"notes": ["DFT reaches this structure both by itself and after a learned potential has taken the relaxation's first steps. No distortion of lower symmetry was looked for, except any that an order of spins or orbitals brings, so the crystal may be unstable against one.", "Some of its opposed spins lie within one molecule or ion, so they may only be paired there, with no long-range order.", "Through its 2 N and 3 Cl, Cu shares an edge with 1 Cu. That count leaves out C and I.", "The strongest bonds, judged by their lengths, form separate Cu₂C₂₀N₄H₁₂I₄Cl₈ groups, and the shortest contact between those is H–H at 2.81 Å. Between atoms other than H it is C–C at 3.40 Å.", "The formation energy is relative to fcc Cu, graphite, N₂ molecules, H₂ molecules, solid I₂ and Cl₂ molecules.", "The band gap is indirect, from a point near k = (0.79, 0.36, −0.21) to the zone-boundary point k = (0, 0, 0.5). The least direct gap lies at a point near k = (0.79, 0.36, −0.21). Here k is in the reciprocal axes of the conventional cell."]}, "run_times": {"relaxation_and_ground_state": ["The learned potential PET-MAD, first guess at the structure, which DFT may not use (50 atoms): 20 s on 4 vCPUs (AMD EPYC).", "r²SCAN+rVV10 single point, 18 runs: from 6 s (50 atoms, 12 k-points, spin-polarised, light settings) to 35 s (50 atoms, 18 k-points, spin-polarised) on 16 vCPUs, summing to 5.7 min.", "r²SCAN+rVV10 relaxation, 4 runs (50 atoms, spin-polarised): from 51 s (12 k-points, 7 steps) to 2.5 min (60 k-points, 2 steps) on 16 vCPUs (Intel Xeon), summing to 5.6 min.", "r²SCAN+rVV10 single point with band energies, 3 runs (50 atoms, spin-polarised): from 50 s (12 k-points, bands at 11 k-points) to 3.8 min (60 k-points, bands at 61 k-points) on 16 vCPUs (Intel Xeon), summing to 7.5 min.", "r²SCAN+rVV10+SOC single point with band energies (50 atoms, 12 k-points, bands at 11 k-points): 74 s on 16 vCPUs (Intel Xeon).", "Together these used 5.4 vCPU-hours."]}}